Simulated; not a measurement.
{"formula": "MgMnO(PO4)", "space_group": "Cc", "property": "orbital make-up of the electronic states", "method": {"name": "r²SCAN+U (U = 1.7 eV on Mn), with Löwdin's projections of the states", "program": "our DFT code", "known_error": "In our tests on eleven compounds of Cr to Ni, VASP's U, which acts on other orbitals than our DFT code's, gave the d states 1 to 9 points more of the valence edge, in one made the lowest empty state another band's, and moved the d states' centre up by up to 0.4 eV and the anion's p down by up to 0.6 in the five where those were compared, while another choice of orbitals often changes a share by 10 to 60% of itself."}, "notes": ["Our DFT code projects the states on free atoms' orbitals, made orthogonal by Löwdin's method, and our own script averages over energy, so counts and shares are approximate.", "A shell's centre is the mean energy of the middle 80% of its filled states, over all its element's atoms, and its marks are the means around their 10% and 90% points. Its count includes its share of the bonds, so a formally empty shell has one too.", "What a shell has below the lowest energy that is counted, as in the 2s bands of N, O and F, is left out, so its count can be short.", "Energies are from the valence-band top, and states are counted down to −12 eV. A shell may have gaps between its marks, so its centre is a mean and needn't be a level. Weight in a distant band can pull a mark far out, and the centre too.", "The U lowers the filled states of the shell that it acts on and raises the empty ones, so these figures depend on its size.", "The shares of the highest filled and the lowest empty state are means over any states that are degenerate with them. Those within 0.3 eV can differ, since a flatter band nearby can outweigh that state.", "The rest of the states lies in shells that aren't named, such as most elements' outer s, or in no orbital, as between the atoms. Most metals' empty p shells aren't projected on, so their neighbours' counts and shares take in part of that weight.", "The remaining notes are on the crystal's structure and ground state.", "In our tests on oxides, the gap in r²SCAN with a U missed measured ones by 0.5 eV on average, and was about as often too wide as too narrow.", "r²SCAN+U can choose the wrong magnetic order, or give one to a crystal that really has none."], "caution": "The crystal's structure or ground state is in some doubt; see the notes after the results.", "structure": {"cell": {"a": 6.769, "b": 8.294, "c": 6.79, "beta": 113.69}, "sites": [["Mg", "4a", 0, 0.1823, 0], ["Mn", "4a", 0.0647, 0.4911, 0.7987], ["P", "4a", 0.0826, 0.1451, 0.5565], ["O", "4a", 0.0214, 0.2373, 0.7187], ["O", "4a", 0.0715, 0.4114, 0.0563], ["O", "4a", 0.1754, 0.2641, 0.4417], ["O", "4a", 0.2388, 0.0045, 0.668], ["O", "4a", 0.3898, 0.4501, 0.8932]], "relaxed_in": "r²SCAN+U (U = 1.7 eV on Mn)", "starting_structure": "a calculated one from the Materials Project"}, "values": {"filled_shells": {"Mn 3d": {"electrons_per_atom": 4.9, "centre_eV": -3.45, "lower_mark_eV": -5.9, "upper_mark_eV": -0.8}, "P 3p": {"electrons_per_atom": 1.0, "centre_eV": -6.34, "lower_mark_eV": -7.2, "upper_mark_eV": -3.7}, "O 2p": {"electrons_per_atom": 5.1, "centre_eV": -3.83, "lower_mark_eV": -7.2, "upper_mark_eV": -1.4}}, "shares_within_0.3_eV_of_the_valence_band_top_percent": {"O 2p": 75, "Mn 3d": 23, "the rest": 2}, "shares_within_0.3_eV_of_the_conduction_band_bottom_percent": {"Mn 3d": 58, "O 2p": 32, "P 3p": 1, "the rest": 10}, "shares_of_the_highest_filled_state_percent": {"O 2p": 75, "Mn 3d": 23, "the rest": 2}, "shares_of_the_lowest_empty_state_percent": {"Mn 3d": 58, "O 2p": 31, "P 3p": 1, "the rest": 10}}, "ground_state": {"method": "r²SCAN+U", "program": "our DFT code", "energy_above_hull_meV_per_atom": 46, "magnetic_order": "antiferromagnetic"}, "notes_on_the_results": {"notes": ["The remaining notes are on the crystal's structure and ground state.", "The electrons with a U may settle in several states, and this is the lowest that a search found in this cell."]}, "run_times": {"this_property": ["Our DFT code, r²SCAN+U single point with density of states (32 atoms, 48 k-points, 567-point k-mesh for the density of states, spin-polarised): 4.2 min on 16 vCPUs (AMD EPYC)."]}}